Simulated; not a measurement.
{"formula": "Ca5YMg4", "space_group": "Pmmm", "property": "magnetic ground state among collinear orders", "method": {"name": "r²SCAN", "program": "dft", "known_error": "On metals with no moment on V to Ni or in an f shell in our tests, it told rightly whether a magnet has a net moment or is an antiferromagnet in 4 of 7, gave moments to 7 of 18 that have no magnetic order, and made weak magnets' moments several times too large. Its competing phases and elements may have used any of our builds. Put on one zero, their energies agreed within 0.13 meV per atom in nine of ten, but about one magnetic run in fifty ended in another state."}, "notes": ["The moments are spins alone, and a site's is that within a sphere whose radius is about 0.4 of its atom's shortest bond.", "A label such as Ca6 counts that element's sites, in the structure's order.", "r²SCAN can give a metal moments that are too large, or that the real one lacks, and can choose the wrong order."], "caution": "Some of these results are doubtful; see the notes after them.", "structure": {"cell": {"a": 3.914, "b": 7.919, "c": 21.071}, "sites": [["Ca", "1a", 0, 0, 0], ["Ca", "1e", 0, 0.5, 0], ["Ca", "2q", 0, 0, 0.1894], ["Ca", "2q", 0, 0, 0.3865], ["Ca", "2r", 0, 0.5, 0.1927], ["Ca", "2r", 0, 0.5, 0.3788], ["Y", "2p", 0.5, 0.2703, 0.5], ["Mg", "4v", 0.5, 0.2389, 0.288], ["Mg", "4v", 0.5, 0.253, 0.0947]], "relaxed_in": "r²SCAN", "starting_structure": "a calculated one from the Alexandria database"}, "values": {"magnetic_order": "antiferromagnetic", "kind_of_order_is_decided_in_this_method": true, "net_moment_μB_per_formula_unit": 0.0, "site_moments_μB": {"Ca6": [0.12, -0.12], "Y": [0.57, -0.57]}, "list_of_orders": [{"order": "spins opposed in none of the Y–Y pairs at 3.94 Å and all at 21.06 Å", "energy_meV_per_magnetic_atom": -0.2}, {"order": "parallel spins", "energy_meV_per_magnetic_atom": 0}, {"order": "spins opposed in none of the Y–Y pairs at 3.94 Å and half at 21.06 Å", "energy_meV_per_magnetic_atom": 1.3}, {"order": "the ground state's order (spins opposed in 1/4 of the Y–Y pairs at 3.94 Å and none at 21.06 Å)", "energy_meV_per_magnetic_atom": 1.5}]}, "ground_state": {"method": "r²SCAN", "program": "dft", "energy_above_hull_meV_per_atom": 56}, "notes_on_the_results": {"notes": ["By their coarse meshes of k-points, the list's energies can be several meV off.", "The crystal's relaxation began in space group P4/mmm with 10 atoms in the primitive cell, and didn't keep that symmetry.", "Spins are parallel out to 3.91 Å, and opposed in all of the Y–Y pairs at 4.28 Å and in none at 5.34 Å. The spins form (010) layers 3.6 to 4.3 Å apart, two up and two down. In the usual tetragonal axes of the undistorted crystal, they are (100) layers.", "This is the lowest state found from 13 collinear starts. The list's distances and energies, per Y, are from rougher runs with fewer k-points, on the structure relaxed from parallel spins. With the two compared states relaxed and with the full k-points, this state lies 14.9 meV per Y below parallel spins. The order that is lowest in the list ends 17.6 meV per Y above this one. The list leaves out further states, from +24 up.", "This order ends lower than in the list, after a relaxation that shifts atoms by up to 0.16 Å."]}}